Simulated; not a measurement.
{"material": "amorphous ZnZrO₃ on 4H-SiC", "family": "amorphous insulators on GaN and silicon carbide", "design": {"channel": "4H-SiC", "host": "Zr", "guest": "Zn", "share": 0.5, "nitrogen": 0}, "what": "one periodic stack of amorphous ZnZrO₃ and 4H-SiC(0001), with two interfaces", "formula": "Zn21Zr21C120H24O75Si120", "method": "Quenched from the melt with the learned potential PET-MAD, and partly relaxed in r²SCAN with the channel's inner planes held. The barriers use this stack's line-up, HSE06 edges for the channel, and dielectric-dependent PBE0 edges for the vibrating glass. The channel is two mirrored halves, whose backs are capped with hydrogen and face each other across a gap.", "check_against_measurements": {"summary": "Barriers for holes were compared with 18 photoemission values from three groups, mostly of simple oxides on GaN. A change of insulator within one group's values was 0.63 eV off, against 1.03 eV for predicting no change, but among the metal oxides alone it was hardly better than predicting no change. Barriers for electrons failed the same check (1.6 eV off, no better than no change), and oxynitrides, the interface's own dipole and the other properties are unchecked.", "properties": {"barrier for holes": {"bar": "missed, with an error in a change of 0.63 eV, where 0.5 was allowed and predicting no change gives 1.03", "least_change_taken_as_resolved": "0.65 eV"}}, "failed": {"barrier for electrons": "an error in a change of 1.63 eV, against a bar of 0.50 and 1.60 for predicting no change"}}, "known_limit": "Against 12 measured cases on GaN and SiC, ten of this method's conduction edges were within about 0.8 eV, as often high as low. MgO's was about 3 eV too low, and that of an oxide of Al and Ti 1.5 eV too high. So a change in the barrier for electrons between insulators was no better than predicting none.", "caveats": ["By our own rule, a cell is partly crystallised if its cations' strongest Bragg peak is over half a perfect crystal's. Glassy ones have 0.15 to 0.4 of it, and some lie between.", "The hybrid's gaps of these glasses can miss those of real films by about 2 eV either way. Silica's is 9.9 eV against a measured 8.9 (Afanas'ev and Stesmans, 2000), and MgO's barriers on GaN are 2.3 eV for holes and 0.1 for electrons, against a measured 1.2 and 2.8 (Supardan and colleagues, 2019)."], "quench_ps": 14.7, "partly_crystallised": false, "strongest_bragg_peak_of_the_cations": 0.231, "barriers_ev": {"electrons": 0.346, "holes": 1.584}, "r2scan_gap_at_one_k_point_ev": 2.545, "largest_force_left_ev_angstrom": 0.058, "structure_from_learned_potential": {"lattice_angstrom": [[9.228, 5.328, 0.0], [-9.228, 5.328, 0.0], [0.0, 0.0, 43.806]], "sites_fractional": [["Si", 0.0016, 0.502, 0.6255], ["Si", 0.1634, 0.8324, 0.6257], ["Si", 0.0003, 0.0017, 0.6253], ["Si", 0.1657, 0.3348, 0.627], ["Si", 0.3319, 0.6664, 0.6261], ["Si", 0.3314, 0.1673, 0.6255], ["Si", 0.5001, 0.5002, 0.6254], ["Si", 0.6647, 0.8331, 0.6244], ["Si", 0.4981, 0.0006, 0.6263], ["Si", 0.6685, 0.3342, 0.624], ["Si", 0.8294, 0.6679, 0.6268], ["Si", 0.8322, 0.1685, 0.6243], ["C", 0.1667, 0.6677, 0.6112], ["C", 0.3313, 0.0003, 0.6118], ["C", 0.1661, 0.1685, 0.6117], ["C", 0.333, 0.5001, 0.6119], ["C", 0.4979, 0.8339, 0.6116], ["C", 0.4997, 0.3331, 0.6114], ["C", 0.6647, 0.6664, 0.6109], ["C", 0.8331, 0.0008, 0.6113], ["C", 0.6645, 0.1659, 0.6108], ["C", 0.8345, 0.5029, 0.6117], ["C", 0.9974, 0.8335, 0.6118], ["C", 0.0003, 0.3348, 0.6112], ["Si", 0.1667, 0.6667, 0.5682], ["Si", 0.3329, 1.0, 0.5684], ["Si", 0.1665, 0.1671, 0.5683], ["Si", 0.3331, 0.5, 0.5685], ["Si", 0.4992, 0.8333, 0.5683], ["Si", 0.4997, 0.3332, 0.5681], ["Si", 0.6663, 0.6664, 0.568], ["Si", 0.8335, 0.0001, 0.568], ["Si", 0.666, 0.1662, 0.5678], ["Si", 0.8339, 0.5009, 0.5683], ["Si", 0.9994, 0.8331, 0.5684], ["Si", 0.0004, 0.3338, 0.5682], ["C", 0.1667, 0.5, 0.5539], ["C", 0.3333, 0.8333, 0.5539], ["C", 0.1667, 1.0, 0.5539], ["C", 0.3333, 0.3333, 0.5539], ["C", 0.5, 0.6667, 0.5539], ["C", 0.5, 0.1667, 0.5539], ["C", 0.6667, 0.5, 0.5539], ["C", 0.8333, 0.8333, 0.5539], ["C", 0.6667, 1.0, 0.5539], ["C", 0.8333, 0.3333, 0.5539], ["C", 0.0, 0.6667, 0.5539], ["C", 0.0, 0.1667, 0.5539], ["Si", 0.1667, 0.5, 0.5106], ["Si", 0.3333, 0.8333, 0.5106], ["Si", 0.1667, 1.0, 0.5106], ["Si", 0.3333, 0.3333, 0.5106], ["Si", 0.5, 0.6667, 0.5106], ["Si", 0.5, 0.1667, 0.5106], ["Si", 0.6667, 0.5, 0.5106], ["Si", 0.8333, 0.8333, 0.5106], ["Si", 0.6667, 1.0, 0.5106], ["Si", 0.8333, 0.3333, 0.5106], ["Si", 0.0, 0.6667, 0.5106], ["Si", 0.0, 0.1667, 0.5106], ["C", 0.1667, 0.6667, 0.4962], ["C", 0.3333, 0.0, 0.4962], ["C", 0.1667, 0.1667, 0.4962], ["C", 0.3333, 0.5, 0.4962], ["C", 0.5, 0.8333, 0.4962], ["C", 0.5, 0.3333, 0.4962], ["C", 0.6667, 0.6667, 0.4962], ["C", 0.8333, 0.0, 0.4962], ["C", 0.6667, 0.1667, 0.4962], ["C", 0.8333, 0.5, 0.4962], ["C", 0.0, 0.8333, 0.4962], ["C", 0.0, 0.3333, 0.4962], ["Si", 0.1667, 0.6667, 0.4531], ["Si", 0.3333, 0.0, 0.4531], ["Si", 0.1667, 0.1667, 0.4531], ["Si", 0.3333, 0.5, 0.4531], ["Si", 0.5, 0.8333, 0.4531], ["Si", 0.5, 0.3333, 0.4531], ["Si", 0.6667, 0.6667, 0.4531], ["Si", 0.8333, 0.0, 0.4531], ["Si", 0.6667, 0.1667, 0.4531], ["Si", 0.8333, 0.5, 0.4531], ["Si", 0.0, 0.8333, 0.4531], ["Si", 0.0, 0.3333, 0.4531], ["C", 1.0, 0.5, 0.4389], ["C", 0.1667, 0.8333, 0.4389], ["C", 0.0, 0.0, 0.4389], ["C", 0.1667, 0.3333, 0.4389], ["C", 0.3333, 0.6667, 0.4389], ["C", 0.3333, 0.1667, 0.4389], ["C", 0.5, 0.5, 0.4389], ["C", 0.6667, 0.8333, 0.4389], ["C", 0.5, 1.0, 0.4389], ["C", 0.6667, 0.3333, 0.4389], ["C", 0.8333, 0.6667, 0.4389], ["C", 0.8333, 0.1667, 0.4389], ["Si", 1.0, 0.5, 0.3957], ["Si", 0.1667, 0.8333, 0.3957], ["Si", 0.0, 0.0, 0.3957], ["Si", 0.1667, 0.3333, 0.3957], ["Si", 0.3333, 0.6667, 0.3957], ["Si", 0.3333, 0.1667, 0.3957], ["Si", 0.5, 0.5, 0.3957], ["Si", 0.6667, 0.8333, 0.3957], ["Si", 0.5, 1.0, 0.3957], ["Si", 0.6667, 0.3333, 0.3957], ["Si", 0.8333, 0.6667, 0.3957], ["Si", 0.8333, 0.1667, 0.3957], ["C", 0.1667, 0.6667, 0.3813], ["C", 0.3333, 0.0, 0.3813], ["C", 0.1667, 0.1667, 0.3813], ["C", 0.3333, 0.5, 0.3813], ["C", 0.5, 0.8333, 0.3813], ["C", 0.5, 0.3333, 0.3813], ["C", 0.6667, 0.6667, 0.3813], ["C", 0.8333, 0.0, 0.3813], ["C", 0.6667, 0.1667, 0.3813], ["C", 0.8333, 0.5, 0.3813], ["C", 0.0, 0.8333, 0.3813], ["C", 0.0, 0.3333, 0.3813], ["H", 0.1667, 0.6667, 0.3568], ["H", 0.3333, 0.0, 0.3568], ["H", 0.1667, 0.1667, 0.3568], ["H", 0.3333, 0.5, 0.3568], ["H", 0.5, 0.8333, 0.3568], ["H", 0.5, 0.3333, 0.3568], ["H", 0.6667, 0.6667, 0.3568], ["H", 0.8333, 0.0, 0.3568], ["H", 0.6667, 0.1667, 0.3568], ["H", 0.8333, 0.5, 0.3568], ["H", 0.0, 0.8333, 0.3568], ["H", 0.0, 0.3333, 0.3568], ["Si", 0.0012, 0.5057, 0.9994], ["Si", 0.1656, 0.8363, 0.9986], ["Si", 0.0017, 0.0039, 0.9986], ["Si", 0.1689, 0.3358, 0.9983], ["Si", 0.3308, 0.6677, 0.001], ["Si", 0.3349, 0.1688, 0.0003], ["Si", 0.4993, 0.5049, 0.9997], ["Si", 0.6679, 0.8361, 0.9989], ["Si", 0.4982, 0.0011, 0.9997], ["Si", 0.6675, 0.3406, 0.0008], ["Si", 0.8339, 0.6692, 0.9992], ["Si", 0.8347, 0.1689, 0.9999], ["C", 0.1661, 0.6703, 0.0145], ["C", 0.3333, 0.0016, 0.0141], ["C", 0.1672, 0.1694, 0.0136], ["C", 0.3323, 0.501, 0.0142], ["C", 0.5007, 0.8354, 0.0137], ["C", 0.5002, 0.3378, 0.0141], ["C", 0.6669, 0.6695, 0.0136], ["C", 0.8345, 0.0026, 0.0137], ["C", 0.6673, 0.1702, 0.0134], ["C", 0.8346, 0.5036, 0.0145], ["C", 0.9997, 0.837, 0.0133], ["C", 0.0019, 0.3365, 0.0128], ["Si", 0.1663, 0.6674, 0.0574], ["Si", 0.3331, 0.9998, 0.0573], ["Si", 0.1664, 0.167, 0.0571], ["Si", 0.3329, 0.4997, 0.0574], ["Si", 0.5002, 0.8338, 0.0572], ["Si", 0.5, 0.3343, 0.0575], ["Si", 0.6668, 0.6673, 0.0571], ["Si", 0.8337, 0.0003, 0.0572], ["Si", 0.6668, 0.1672, 0.0572], ["Si", 0.8338, 0.5009, 0.0575], ["Si", 1.0, 0.8341, 0.0569], ["Si", 0.0007, 0.3339, 0.0569], ["C", 0.1667, 0.5, 0.0717], ["C", 0.3333, 0.8333, 0.0717], ["C", 0.1667, 1.0, 0.0717], ["C", 0.3333, 0.3333, 0.0717], ["C", 0.5, 0.6667, 0.0717], ["C", 0.5, 0.1667, 0.0717], ["C", 0.6667, 0.5, 0.0717], ["C", 0.8333, 0.8333, 0.0717], ["C", 0.6667, 1.0, 0.0717], ["C", 0.8333, 0.3333, 0.0717], ["C", 0.0, 0.6667, 0.0717], ["C", 0.0, 0.1667, 0.0717], ["Si", 0.1667, 0.5, 0.115], ["Si", 0.3333, 0.8333, 0.115], ["Si", 0.1667, 1.0, 0.115], ["Si", 0.3333, 0.3333, 0.115], ["Si", 0.5, 0.6667, 0.115], ["Si", 0.5, 0.1667, 0.115], ["Si", 0.6667, 0.5, 0.115], ["Si", 0.8333, 0.8333, 0.115], ["Si", 0.6667, 1.0, 0.115], ["Si", 0.8333, 0.3333, 0.115], ["Si", 0.0, 0.6667, 0.115], ["Si", 0.0, 0.1667, 0.115], ["C", 0.1667, 0.6667, 0.1294], ["C", 0.3333, 0.0, 0.1294], ["C", 0.1667, 0.1667, 0.1294], ["C", 0.3333, 0.5, 0.1294], ["C", 0.5, 0.8333, 0.1294], ["C", 0.5, 0.3333, 0.1294], ["C", 0.6667, 0.6667, 0.1294], ["C", 0.8333, 0.0, 0.1294], ["C", 0.6667, 0.1667, 0.1294], ["C", 0.8333, 0.5, 0.1294], ["C", 0.0, 0.8333, 0.1294], ["C", 0.0, 0.3333, 0.1294], ["Si", 0.1667, 0.6667, 0.1724], ["Si", 0.3333, 0.0, 0.1724], ["Si", 0.1667, 0.1667, 0.1724], ["Si", 0.3333, 0.5, 0.1724], ["Si", 0.5, 0.8333, 0.1724], ["Si", 0.5, 0.3333, 0.1724], ["Si", 0.6667, 0.6667, 0.1724], ["Si", 0.8333, 0.0, 0.1724], ["Si", 0.6667, 0.1667, 0.1724], ["Si", 0.8333, 0.5, 0.1724], ["Si", 0.0, 0.8333, 0.1724], ["Si", 0.0, 0.3333, 0.1724], ["C", 1.0, 0.5, 0.1867], ["C", 0.1667, 0.8333, 0.1867], ["C", 0.0, 0.0, 0.1867], ["C", 0.1667, 0.3333, 0.1867], ["C", 0.3333, 0.6667, 0.1867], ["C", 0.3333, 0.1667, 0.1867], ["C", 0.5, 0.5, 0.1867], ["C", 0.6667, 0.8333, 0.1867], ["C", 0.5, 1.0, 0.1867], ["C", 0.6667, 0.3333, 0.1867], ["C", 0.8333, 0.6667, 0.1867], ["C", 0.8333, 0.1667, 0.1867], ["Si", 1.0, 0.5, 0.2299], ["Si", 0.1667, 0.8333, 0.2299], ["Si", 0.0, 0.0, 0.2299], ["Si", 0.1667, 0.3333, 0.2299], ["Si", 0.3333, 0.6667, 0.2299], ["Si", 0.3333, 0.1667, 0.2299], ["Si", 0.5, 0.5, 0.2299], ["Si", 0.6667, 0.8333, 0.2299], ["Si", 0.5, 1.0, 0.2299], ["Si", 0.6667, 0.3333, 0.2299], ["Si", 0.8333, 0.6667, 0.2299], ["Si", 0.8333, 0.1667, 0.2299], ["C", 0.1667, 0.6667, 0.2443], ["C", 0.3333, 0.0, 0.2443], ["C", 0.1667, 0.1667, 0.2443], ["C", 0.3333, 0.5, 0.2443], ["C", 0.5, 0.8333, 0.2443], ["C", 0.5, 0.3333, 0.2443], ["C", 0.6667, 0.6667, 0.2443], ["C", 0.8333, 0.0, 0.2443], ["C", 0.6667, 0.1667, 0.2443], ["C", 0.8333, 0.5, 0.2443], ["C", 0.0, 0.8333, 0.2443], ["C", 0.0, 0.3333, 0.2443], ["H", 0.1667, 0.6667, 0.2687], ["H", 0.3333, 0.0, 0.2687], ["H", 0.1667, 0.1667, 0.2687], ["H", 0.3333, 0.5, 0.2687], ["H", 0.5, 0.8333, 0.2687], ["H", 0.5, 0.3333, 0.2687], ["H", 0.6667, 0.6667, 0.2687], ["H", 0.8333, 0.0, 0.2687], ["H", 0.6667, 0.1667, 0.2687], ["H", 0.8333, 0.5, 0.2687], ["H", 0.0, 0.8333, 0.2687], ["H", 0.0, 0.3333, 0.2687], ["Zn", 0.3273, 0.4676, 0.8653], ["Zr", 0.1533, 0.7798, 0.7523], ["O", 0.68, 0.8465, 0.9614], ["Zr", 0.1721, 0.5013, 0.6946], ["O", 0.8701, 0.1569, 0.7749], ["O", 0.7254, 0.0915, 0.9053], ["O", 0.8062, 0.8054, 0.7207], ["O", 0.5664, 0.2138, 0.9013], ["Zr", 0.5163, 0.329, 0.6905], ["Zr", 0.6435, 0.4425, 0.8117], ["O", 0.7762, 0.4038, 0.7854], ["O", 0.4191, 0.9573, 0.7284], ["O", 0.2106, 0.6829, 0.7182], ["O", 0.4747, 0.3192, 0.7788], ["O", 0.7156, 0.0005, 0.7155], ["O", 0.6674, 0.8326, 0.6618], ["Zn", 0.5705, 0.4249, 0.934], ["O", 0.8259, 0.1683, 0.6616], ["O", 0.3996, 0.564, 0.7882], ["O", 0.8187, 0.1464, 0.8439], ["Zn", 0.1416, 0.5911, 0.8734], ["O", 0.6539, 0.5959, 0.778], ["O", 0.7925, 0.6198, 0.8359], ["Zr", 0.6546, 0.175, 0.9377], ["Zr", 0.8241, 0.9905, 0.9314], ["O", 0.9274, 0.8985, 0.7785], ["O", 0.7166, 0.5184, 0.9031], ["O", 0.2441, 0.0672, 0.8963], ["O", 0.5239, 0.6208, 0.8928], ["O", 0.0148, 0.1404, 0.9076], ["Zr", 0.9763, 0.1087, 0.8613], ["O", 0.5843, 0.4937, 0.7191], ["Zr", 0.5359, 0.8252, 0.8728], ["O", 0.3315, 0.1774, 0.6635], ["Zr", 0.4301, 0.237, 0.8726], ["Zn", 0.9802, 0.7322, 0.6912], ["O", 0.6641, 0.3453, 0.9627], ["O", 0.3086, 0.7839, 0.7836], ["O", 0.866, 0.3777, 0.9137], ["O", 0.2419, 0.4203, 0.728], ["O", 0.023, 0.1184, 0.7277], ["Zn", 0.1152, 0.0571, 0.7748], ["O", 0.3757, 0.3421, 0.9091], ["O", 0.8337, 0.6603, 0.9622], ["O", 0.353, 0.2184, 0.7221], ["O", 0.9273, 0.7764, 0.9003], ["Zr", 0.4277, 0.4632, 0.7543], ["O", 0.5011, 0.0072, 0.9618], ["Zn", 0.8371, 0.0123, 0.6825], ["O", 0.01, 0.6966, 0.7872], ["Zr", 0.3422, 0.9434, 0.8194], ["O", 0.1244, 0.912, 0.7184], ["O", 0.1661, 0.3426, 0.6643], ["O", 0.8181, 0.6705, 0.664], ["O", 0.1617, 0.8363, 0.9617], ["Zr", 0.7786, 0.2842, 0.8715], ["O", 0.7528, 0.8848, 0.8917], ["O", 0.9779, 0.9457, 0.8446], ["Zn", 0.8402, 0.3325, 0.6842], ["Zr", 0.4632, 0.1415, 0.7563], ["Zn", 0.2661, 0.6076, 0.8081], ["O", 0.001, 0.5119, 0.9621], ["O", 0.9368, 0.6291, 0.7301], ["Zr", 0.8115, 0.9663, 0.7519], ["O", 0.6728, 0.3322, 0.6619], ["O", 0.3232, 0.6612, 0.6637], ["O", 0.0042, 0.0116, 0.6634], ["O", 0.8295, 0.1637, 0.9614], ["O", 0.4204, 0.7777, 0.9116], ["O", 0.6307, 0.2975, 0.8457], ["O", 0.4888, 0.9973, 0.6637], ["O", 0.5398, 0.0875, 0.7904], ["O", 0.6374, 0.763, 0.8426], ["Zn", 0.841, 0.6987, 0.7588], ["O", 0.3348, 0.1718, 0.9631], ["Zn", 0.9564, 0.5094, 0.8104], ["Zr", 0.2012, 0.1668, 0.9308], ["O", 0.3229, 0.6419, 0.8504], ["Zn", 0.4597, 0.8134, 0.7521], ["Zn", 0.9794, 0.7969, 0.8212], ["O", 0.4646, 0.4122, 0.8432], ["Zr", 0.9167, 0.604, 0.927], ["O", 0.0063, 0.4997, 0.6633], ["Zn", 0.3196, 0.8408, 0.6874], ["Zn", 0.2877, 0.8026, 0.9374], ["Zr", 0.058, 0.3161, 0.7586], ["Zn", 0.1221, 0.868, 0.8828], ["O", 0.0052, 0.0189, 0.9604], ["O", 0.3307, 0.1187, 0.8343], ["O", 0.2007, 0.4742, 0.904], ["Zr", 0.1562, 0.0913, 0.7003], ["O", 0.9548, 0.4574, 0.8527], ["O", 0.4979, 0.956, 0.8464], ["O", 0.2568, 0.9955, 0.7746], ["O", 0.9683, 0.3751, 0.7202], ["O", 0.157, 0.8291, 0.663], ["Zr", 0.7401, 0.6895, 0.8758], ["Zn", 0.7015, 0.0748, 0.8066], ["Zn", 0.5959, 0.7132, 0.8022], ["O", 0.161, 0.8113, 0.8427], ["O", 0.4912, 0.6769, 0.7274], ["Zn", 0.5968, 0.0696, 0.7016], ["O", 0.6339, 0.8872, 0.7793], ["O", 0.4933, 0.5114, 0.9619], ["Zr", 0.384, 0.5735, 0.9284], ["O", 0.5107, 0.4974, 0.6633], ["O", 0.3253, 0.6616, 0.9638], ["O", 0.1196, 0.6984, 0.9063], ["O", 0.0902, 0.4744, 0.786], ["O", 0.2028, 0.2627, 0.7786], ["Zn", 0.2916, 0.2719, 0.8174], ["Zr", 0.6301, 0.6853, 0.6968], ["Zn", 0.0385, 0.384, 0.9344], ["O", 0.1739, 0.3364, 0.9598], ["O", 0.6337, 0.2596, 0.7205], ["O", 0.1629, 0.2772, 0.8488], ["Zn", 0.8312, 0.4269, 0.7435]]}, "structure_after_r2scan": {"lattice_angstrom": [[9.228, 5.328, 0.0], [-9.228, 5.328, 0.0], [0.0, 0.0, 43.806]], "sites_fractional": [["Si", 0.0014, 0.5009, 0.626], ["Si", 0.1647, 0.8324, 0.6262], ["Si", 0.0005, 0.9998, 0.6252], ["Si", 0.1655, 0.3332, 0.6262], ["Si", 0.3321, 0.6643, 0.6263], ["Si", 0.3311, 0.1651, 0.6251], ["Si", 0.4999, 0.4972, 0.6257], ["Si", 0.6646, 0.8306, 0.6252], ["Si", 0.4985, 0.999, 0.6265], ["Si", 0.6689, 0.3324, 0.6242], ["Si", 0.8299, 0.6657, 0.627], ["Si", 0.832, 0.1665, 0.6245], ["C", 0.1669, 0.6668, 0.6117], ["C", 0.3319, 0.9988, 0.6118], ["C", 0.1659, 0.1668, 0.6114], ["C", 0.3336, 0.4987, 0.6119], ["C", 0.4985, 0.8322, 0.612], ["C", 0.4999, 0.3311, 0.6114], ["C", 0.6649, 0.6646, 0.6113], ["C", 0.8327, 0.9988, 0.6115], ["C", 0.6647, 0.1644, 0.6109], ["C", 0.8346, 0.5012, 0.6118], ["C", 0.9981, 0.8318, 0.612], ["C", 0.9996, 0.3336, 0.6113], ["Si", 0.1666, 0.6666, 0.5684], ["Si", 0.333, 0.9995, 0.5684], ["Si", 0.1664, 0.1668, 0.5682], ["Si", 0.3335, 0.4999, 0.5685], ["Si", 0.4994, 0.8329, 0.5685], ["Si", 0.4999, 0.3328, 0.5681], ["Si", 0.6663, 0.6661, 0.5682], ["Si", 0.8333, 0.9996, 0.5681], ["Si", 0.6659, 0.1659, 0.568], ["Si", 0.8339, 0.5006, 0.5684], ["Si", 0.9995, 0.8328, 0.5685], ["Si", 0.0001, 0.3337, 0.5682], ["C", 0.1667, 0.5, 0.5539], ["C", 0.3333, 0.8333, 0.5539], ["C", 0.1667, 1.0, 0.5539], ["C", 0.3333, 0.3333, 0.5539], ["C", 0.5, 0.6667, 0.5539], ["C", 0.5, 0.1667, 0.5539], ["C", 0.6667, 0.5, 0.5539], ["C", 0.8333, 0.8333, 0.5539], ["C", 0.6667, 1.0, 0.5539], ["C", 0.8333, 0.3333, 0.5539], ["C", 0.0, 0.6667, 0.5539], ["C", 0.0, 0.1667, 0.5539], ["Si", 0.1667, 0.5, 0.5106], ["Si", 0.3333, 0.8333, 0.5106], ["Si", 0.1667, 1.0, 0.5106], ["Si", 0.3333, 0.3333, 0.5106], ["Si", 0.5, 0.6667, 0.5106], ["Si", 0.5, 0.1667, 0.5106], ["Si", 0.6667, 0.5, 0.5106], ["Si", 0.8333, 0.8333, 0.5106], ["Si", 0.6667, 1.0, 0.5106], ["Si", 0.8333, 0.3333, 0.5106], ["Si", 0.0, 0.6667, 0.5106], ["Si", 0.0, 0.1667, 0.5106], ["C", 0.1667, 0.6667, 0.4962], ["C", 0.3333, 0.0, 0.4962], ["C", 0.1667, 0.1667, 0.4962], ["C", 0.3333, 0.5, 0.4962], ["C", 0.5, 0.8333, 0.4962], ["C", 0.5, 0.3333, 0.4962], ["C", 0.6667, 0.6667, 0.4962], ["C", 0.8333, 0.0, 0.4962], ["C", 0.6667, 0.1667, 0.4962], ["C", 0.8333, 0.5, 0.4962], ["C", 0.0, 0.8333, 0.4962], ["C", 0.0, 0.3333, 0.4962], ["Si", 0.1667, 0.6667, 0.4531], ["Si", 0.3333, 0.0, 0.4531], ["Si", 0.1667, 0.1667, 0.4531], ["Si", 0.3333, 0.5, 0.4531], ["Si", 0.5, 0.8333, 0.4531], ["Si", 0.5, 0.3333, 0.4531], ["Si", 0.6667, 0.6667, 0.4531], ["Si", 0.8333, 0.0, 0.4531], ["Si", 0.6667, 0.1667, 0.4531], ["Si", 0.8333, 0.5, 0.4531], ["Si", 0.0, 0.8333, 0.4531], ["Si", 0.0, 0.3333, 0.4531], ["C", 1.0, 0.5, 0.4389], ["C", 0.1667, 0.8333, 0.4389], ["C", 0.0, 0.0, 0.4389], ["C", 0.1667, 0.3333, 0.4389], ["C", 0.3333, 0.6667, 0.4389], ["C", 0.3333, 0.1667, 0.4389], ["C", 0.5, 0.5, 0.4389], ["C", 0.6667, 0.8333, 0.4389], ["C", 0.5, 1.0, 0.4389], ["C", 0.6667, 0.3333, 0.4389], ["C", 0.8333, 0.6667, 0.4389], ["C", 0.8333, 0.1667, 0.4389], ["Si", 1.0, 0.5, 0.3957], ["Si", 0.1667, 0.8333, 0.3957], ["Si", 0.0, 0.0, 0.3957], ["Si", 0.1667, 0.3333, 0.3957], ["Si", 0.3333, 0.6667, 0.3957], ["Si", 0.3333, 0.1667, 0.3957], ["Si", 0.5, 0.5, 0.3957], ["Si", 0.6667, 0.8333, 0.3957], ["Si", 0.5, 1.0, 0.3957], ["Si", 0.6667, 0.3333, 0.3957], ["Si", 0.8333, 0.6667, 0.3957], ["Si", 0.8333, 0.1667, 0.3957], ["C", 0.1667, 0.6667, 0.3813], ["C", 0.3333, 0.0, 0.3813], ["C", 0.1667, 0.1667, 0.3813], ["C", 0.3333, 0.5, 0.3813], ["C", 0.5, 0.8333, 0.3813], ["C", 0.5, 0.3333, 0.3813], ["C", 0.6667, 0.6667, 0.3813], ["C", 0.8333, 0.0, 0.3813], ["C", 0.6667, 0.1667, 0.3813], ["C", 0.8333, 0.5, 0.3813], ["C", 0.0, 0.8333, 0.3813], ["C", 0.0, 0.3333, 0.3813], ["H", 0.1667, 0.6667, 0.3568], ["H", 0.3333, 0.0, 0.3568], ["H", 0.1667, 0.1667, 0.3568], ["H", 0.3333, 0.5, 0.3568], ["H", 0.5, 0.8333, 0.3568], ["H", 0.5, 0.3333, 0.3568], ["H", 0.6667, 0.6667, 0.3568], ["H", 0.8333, 0.0, 0.3568], ["H", 0.6667, 0.1667, 0.3568], ["H", 0.8333, 0.5, 0.3568], ["H", 0.0, 0.8333, 0.3568], ["H", 0.0, 0.3333, 0.3568], ["Si", 0.001, 0.5029, 0.9998], ["Si", 0.1661, 0.8339, 0.9988], ["Si", 0.0012, 0.0009, 0.9992], ["Si", 0.1685, 0.3328, 0.9984], ["Si", 0.3309, 0.665, 0.001], ["Si", 0.3342, 0.1663, 0.0007], ["Si", 0.4994, 0.502, 0.9997], ["Si", 0.6676, 0.8334, 0.9994], ["Si", 0.498, 0.9987, 0.0001], ["Si", 0.6671, 0.338, 0.001], ["Si", 0.834, 0.6664, 0.9996], ["Si", 0.8347, 0.166, 0.0004], ["C", 0.1664, 0.668, 0.0146], ["C", 0.3333, 0.9997, 0.0143], ["C", 0.167, 0.167, 0.0139], ["C", 0.3325, 0.4988, 0.0142], ["C", 0.5003, 0.8331, 0.0138], ["C", 0.4999, 0.3355, 0.0142], ["C", 0.6669, 0.667, 0.0137], ["C", 0.8343, 0.0002, 0.0141], ["C", 0.6672, 0.168, 0.0136], ["C", 0.8344, 0.501, 0.0147], ["C", 0.9999, 0.8345, 0.0135], ["C", 0.0017, 0.3341, 0.0131], ["Si", 0.1664, 0.667, 0.0573], ["Si", 0.3329, 0.9994, 0.0573], ["Si", 0.1664, 0.1667, 0.0571], ["Si", 0.3329, 0.4992, 0.0573], ["Si", 0.5, 0.8332, 0.0572], ["Si", 0.4999, 0.334, 0.0574], ["Si", 0.6667, 0.6667, 0.0571], ["Si", 0.8336, 0.9998, 0.0573], ["Si", 0.6668, 0.1669, 0.0573], ["Si", 0.8337, 0.5003, 0.0575], ["Si", 0.0, 0.8336, 0.0569], ["Si", 0.0006, 0.3335, 0.0569], ["C", 0.1667, 0.5, 0.0717], ["C", 0.3333, 0.8333, 0.0717], ["C", 0.1667, 1.0, 0.0717], ["C", 0.3333, 0.3333, 0.0717], ["C", 0.5, 0.6667, 0.0717], ["C", 0.5, 0.1667, 0.0717], ["C", 0.6667, 0.5, 0.0717], ["C", 0.8333, 0.8333, 0.0717], ["C", 0.6667, 1.0, 0.0717], ["C", 0.8333, 0.3333, 0.0717], ["C", 0.0, 0.6667, 0.0717], ["C", 0.0, 0.1667, 0.0717], ["Si", 0.1667, 0.5, 0.115], ["Si", 0.3333, 0.8333, 0.115], ["Si", 0.1667, 1.0, 0.115], ["Si", 0.3333, 0.3333, 0.115], ["Si", 0.5, 0.6667, 0.115], ["Si", 0.5, 0.1667, 0.115], ["Si", 0.6667, 0.5, 0.115], ["Si", 0.8333, 0.8333, 0.115], ["Si", 0.6667, 1.0, 0.115], ["Si", 0.8333, 0.3333, 0.115], ["Si", 0.0, 0.6667, 0.115], ["Si", 0.0, 0.1667, 0.115], ["C", 0.1667, 0.6667, 0.1294], ["C", 0.3333, 0.0, 0.1294], ["C", 0.1667, 0.1667, 0.1294], ["C", 0.3333, 0.5, 0.1294], ["C", 0.5, 0.8333, 0.1294], ["C", 0.5, 0.3333, 0.1294], ["C", 0.6667, 0.6667, 0.1294], ["C", 0.8333, 0.0, 0.1294], ["C", 0.6667, 0.1667, 0.1294], ["C", 0.8333, 0.5, 0.1294], ["C", 0.0, 0.8333, 0.1294], ["C", 0.0, 0.3333, 0.1294], ["Si", 0.1667, 0.6667, 0.1724], ["Si", 0.3333, 0.0, 0.1724], ["Si", 0.1667, 0.1667, 0.1724], ["Si", 0.3333, 0.5, 0.1724], ["Si", 0.5, 0.8333, 0.1724], ["Si", 0.5, 0.3333, 0.1724], ["Si", 0.6667, 0.6667, 0.1724], ["Si", 0.8333, 0.0, 0.1724], ["Si", 0.6667, 0.1667, 0.1724], ["Si", 0.8333, 0.5, 0.1724], ["Si", 0.0, 0.8333, 0.1724], ["Si", 0.0, 0.3333, 0.1724], ["C", 1.0, 0.5, 0.1867], ["C", 0.1667, 0.8333, 0.1867], ["C", 0.0, 0.0, 0.1867], ["C", 0.1667, 0.3333, 0.1867], ["C", 0.3333, 0.6667, 0.1867], ["C", 0.3333, 0.1667, 0.1867], ["C", 0.5, 0.5, 0.1867], ["C", 0.6667, 0.8333, 0.1867], ["C", 0.5, 1.0, 0.1867], ["C", 0.6667, 0.3333, 0.1867], ["C", 0.8333, 0.6667, 0.1867], ["C", 0.8333, 0.1667, 0.1867], ["Si", 1.0, 0.5, 0.2299], ["Si", 0.1667, 0.8333, 0.2299], ["Si", 0.0, 0.0, 0.2299], ["Si", 0.1667, 0.3333, 0.2299], ["Si", 0.3333, 0.6667, 0.2299], ["Si", 0.3333, 0.1667, 0.2299], ["Si", 0.5, 0.5, 0.2299], ["Si", 0.6667, 0.8333, 0.2299], ["Si", 0.5, 1.0, 0.2299], ["Si", 0.6667, 0.3333, 0.2299], ["Si", 0.8333, 0.6667, 0.2299], ["Si", 0.8333, 0.1667, 0.2299], ["C", 0.1667, 0.6667, 0.2443], ["C", 0.3333, 0.0, 0.2443], ["C", 0.1667, 0.1667, 0.2443], ["C", 0.3333, 0.5, 0.2443], ["C", 0.5, 0.8333, 0.2443], ["C", 0.5, 0.3333, 0.2443], ["C", 0.6667, 0.6667, 0.2443], ["C", 0.8333, 0.0, 0.2443], ["C", 0.6667, 0.1667, 0.2443], ["C", 0.8333, 0.5, 0.2443], ["C", 0.0, 0.8333, 0.2443], ["C", 0.0, 0.3333, 0.2443], ["H", 0.1667, 0.6667, 0.2687], ["H", 0.3333, 0.0, 0.2687], ["H", 0.1667, 0.1667, 0.2687], ["H", 0.3333, 0.5, 0.2687], ["H", 0.5, 0.8333, 0.2687], ["H", 0.5, 0.3333, 0.2687], ["H", 0.6667, 0.6667, 0.2687], ["H", 0.8333, 0.0, 0.2687], ["H", 0.6667, 0.1667, 0.2687], ["H", 0.8333, 0.5, 0.2687], ["H", 0.0, 0.8333, 0.2687], ["H", 0.0, 0.3333, 0.2687], ["Zn", 0.3161, 0.4427, 0.8662], ["Zr", 0.1499, 0.7574, 0.7531], ["O", 0.6789, 0.8423, 0.962], ["Zr", 0.1753, 0.4899, 0.6946], ["O", 0.8797, 0.1433, 0.7756], ["O", 0.7304, 0.09, 0.9061], ["O", 0.8032, 0.7884, 0.7224], ["O", 0.5663, 0.2075, 0.9023], ["Zr", 0.5135, 0.3156, 0.6903], ["Zr", 0.6401, 0.4244, 0.8124], ["O", 0.7731, 0.3799, 0.7867], ["O", 0.4283, 0.9434, 0.7281], ["O", 0.2098, 0.6698, 0.7183], ["O", 0.4774, 0.3028, 0.7781], ["O", 0.7355, 0.007, 0.7167], ["O", 0.6684, 0.828, 0.6628], ["Zn", 0.5673, 0.4164, 0.9333], ["O", 0.826, 0.1645, 0.6619], ["O", 0.4039, 0.5535, 0.788], ["O", 0.8116, 0.1285, 0.8444], ["Zn", 0.1394, 0.5796, 0.8735], ["O", 0.6552, 0.5797, 0.7785], ["O", 0.787, 0.6018, 0.8364], ["Zr", 0.6558, 0.1705, 0.9385], ["Zr", 0.8226, 0.9836, 0.9321], ["O", 0.9344, 0.8861, 0.7797], ["O", 0.7179, 0.5125, 0.9032], ["O", 0.2443, 0.052, 0.8969], ["O", 0.5276, 0.6138, 0.8938], ["O", 0.0131, 0.1258, 0.9074], ["Zr", 0.9619, 0.0812, 0.8621], ["O", 0.5797, 0.478, 0.7191], ["Zr", 0.5304, 0.8096, 0.8725], ["O", 0.3297, 0.1705, 0.6631], ["Zr", 0.4272, 0.22, 0.8727], ["Zn", 0.9818, 0.6978, 0.6901], ["O", 0.6635, 0.341, 0.9629], ["O", 0.3079, 0.7662, 0.7839], ["O", 0.8661, 0.3709, 0.9141], ["O", 0.2467, 0.4104, 0.7278], ["O", 0.0382, 0.0983, 0.7292], ["Zn", 0.1226, 0.0459, 0.7694], ["O", 0.3731, 0.3285, 0.9083], ["O", 0.8328, 0.6552, 0.9627], ["O", 0.3523, 0.1922, 0.7215], ["O", 0.9258, 0.7719, 0.9028], ["Zr", 0.428, 0.4467, 0.7551], ["O", 0.5018, 0.0042, 0.9624], ["Zn", 0.8413, 0.0092, 0.682], ["O", 0.0041, 0.6737, 0.7869], ["Zr", 0.3373, 0.9264, 0.8194], ["O", 0.1192, 0.8848, 0.7201], ["O", 0.1647, 0.3407, 0.6634], ["O", 0.82, 0.665, 0.6644], ["O", 0.1636, 0.8335, 0.9619], ["Zr", 0.7777, 0.2718, 0.8724], ["O", 0.7507, 0.8803, 0.8917], ["O", 0.9609, 0.9093, 0.8488], ["Zn", 0.8422, 0.3286, 0.6845], ["Zr", 0.4656, 0.1247, 0.7561], ["Zn", 0.2672, 0.5905, 0.8084], ["O", 0.9999, 0.5067, 0.9625], ["O", 0.9303, 0.6033, 0.7299], ["Zr", 0.8149, 0.9501, 0.7526], ["O", 0.6745, 0.3296, 0.6621], ["O", 0.3239, 0.6577, 0.664], ["O", 0.0047, 0.0065, 0.6634], ["O", 0.8296, 0.1584, 0.962], ["O", 0.421, 0.7708, 0.9119], ["O", 0.628, 0.2822, 0.8463], ["O", 0.4895, 0.9955, 0.6641], ["O", 0.539, 0.0698, 0.7909], ["O", 0.6373, 0.7529, 0.8425], ["Zn", 0.8398, 0.6804, 0.758], ["O", 0.3333, 0.1683, 0.9634], ["Zn", 0.9551, 0.4891, 0.8105], ["Zr", 0.1994, 0.154, 0.9307], ["O", 0.3199, 0.6227, 0.851], ["Zn", 0.4614, 0.7986, 0.7528], ["Zn", 0.9715, 0.7814, 0.8193], ["O", 0.4552, 0.3913, 0.8429], ["Zr", 0.9143, 0.5966, 0.9277], ["O", 0.0057, 0.5021, 0.6642], ["Zn", 0.323, 0.831, 0.6878], ["Zn", 0.2826, 0.7932, 0.9367], ["Zr", 0.063, 0.3029, 0.758], ["Zn", 0.1132, 0.8555, 0.8813], ["O", 0.0035, 0.0138, 0.9611], ["O", 0.3255, 0.1002, 0.8343], ["O", 0.2013, 0.4645, 0.9043], ["Zr", 0.1575, 0.0595, 0.699], ["O", 0.9546, 0.4405, 0.853], ["O", 0.4842, 0.9412, 0.8489], ["O", 0.2587, 0.9777, 0.774], ["O", 0.9722, 0.3606, 0.72], ["O", 0.1611, 0.834, 0.6639], ["Zr", 0.745, 0.6861, 0.876], ["Zn", 0.711, 0.0746, 0.8053], ["Zn", 0.6008, 0.7009, 0.8021], ["O", 0.1535, 0.794, 0.8417], ["O", 0.4944, 0.669, 0.7267], ["Zn", 0.6029, 0.0562, 0.7012], ["O", 0.638, 0.8747, 0.7792], ["O", 0.4923, 0.5053, 0.9618], ["Zr", 0.385, 0.5682, 0.9287], ["O", 0.5091, 0.4888, 0.6635], ["O", 0.3244, 0.6561, 0.9638], ["O", 0.1156, 0.6874, 0.906], ["O", 0.0917, 0.458, 0.786], ["O", 0.2113, 0.2541, 0.7779], ["Zn", 0.2798, 0.2469, 0.8179], ["Zr", 0.6316, 0.6729, 0.6965], ["Zn", 0.0388, 0.3788, 0.935], ["O", 0.1717, 0.3298, 0.9601], ["O", 0.636, 0.2474, 0.7205], ["O", 0.1516, 0.2486, 0.8498], ["Zn", 0.8243, 0.4041, 0.7443]]}, "definitions": "The barrier for holes is the channel's valence edge less the insulator's, and that for electrons is the insulator's conduction edge less the channel's. By our own rule, the glass's valence edge passes over one filled level for every 20 anions, which in oxides usually puts it 0.2 to 0.7 eV under the highest, and with nitrogen can put it further. Its conduction edge passes over up to as many empty levels that are spread over fewer than ten atoms.", "run_times": ["r²SCAN and HSE06 on the channel's crystal (8 atoms): 8 s on 16 vCPUs (Intel Xeon).", "melt, quench and vibrations of the glass with PET-MAD, 6 runs (115 atoms): 921 to 3,405 s each on 4 vCPUs (AMD EPYC, Intel Xeon).", "r²SCAN relaxation of the glass in the DFT code, 6 runs (115 atoms): 281 to 724 s each on 16 vCPUs (Intel Xeon).", "levels of the glass in the DFT code, once with HSE06 and twice with dielectric-dependent PBE0, 6 runs (115 atoms): 456 to 703 s each on 16 vCPUs (Intel Xeon).", "melt and quench of the insulator on the channel with PET-MAD, 10 runs (285 atoms): 1,230 to 1,763 s each on 16 vCPUs (AMD EPYC).", "r²SCAN relaxation of the stack in the DFT code, 10 runs (381 atoms): 148 to 641 s each on 16 vCPUs (AMD EPYC, Intel Xeon)."]}